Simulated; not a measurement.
{"formula": "Nb2MoRu", "space_group": "Fm-3m", "property": "relaxed structure and formation energy", "method": {"name": "r²SCAN", "program": "dft", "known_error": "On alloys and other crystals with few anions or none in our tests, it missed measured formation enthalpies by 0.05 eV per atom and volumes by 1.5% on average. Its competing phases and elements may have used any of our builds. Put on one zero, their energies agreed within 0.13 meV per atom in nine of ten, but about one magnetic run in fifty ended in another state."}, "notes": ["A learned potential took the relaxation's first steps, and DFT finished it. No distortion of lower symmetry was looked for, except any that an order of spins or orbitals brings, so the crystal may be unstable against one.", "The hull is built from a list of measured and predicted phases of these elements, in the same method. Most of those were relaxed by a learned potential and then loosely by DFT, which in a few left the potential's cell as it was.", "In our tests the cohesive energies of 22 transition metals missed by 0.4 eV per atom on average, and a compound carries its elements' errors in proportion.", "The states at the Fermi level are averaged over about 0.1 eV.", "The formation energy is relative to bcc Nb, bcc Mo and hcp Ru.", "Our list of phases has no other structure of this formula, so none was compared.", "The relaxed crystal is itself among the listed phases, one from the Materials Project."], "values": {"formation_energy_eV_per_atom": -0.284, "energy_above_hull_meV_per_atom": 0, "cohesive_energy_eV_per_atom": 6.48, "band_gap_eV": 0.0, "states_at_fermi_level_per_eV_per_atom": 0.43, "unenhanced_sommerfeld_coefficient_mJ_per_K2_per_mol_of_atoms": 1.01, "density_g_per_cm3": 9.82, "volume_Å3_per_atom": 16.18, "magnetic_order": "none", "dimensions_of_bonding": 3, "is_polar": false, "nearest_neighbours_Å": {"Nb–Mo": 2.76, "Nb–Ru": 2.76}, "neighbours": {"Nb": "4 Mo at 2.76 Å, 4 Ru at 2.76 Å and 6 Nb at 3.19 Å", "Mo": "8 Nb at 2.76 Å and 6 Ru at 3.19 Å", "Ru": "8 Nb at 2.76 Å and 6 Mo at 3.19 Å"}, "lowest_mixture_of_other_formulas": [{"formula": "Nb3Mo2Ru", "space_group": "Cmmm", "share_of_atoms": 0.75, "formation_energy_eV_per_atom": -0.234, "structure_is_from": "Alexandria"}, {"formula": "NbRu", "space_group": "Immm", "share_of_atoms": 0.25, "formation_energy_eV_per_atom": -0.309, "structure_is_by_analogy": true}], "energy_above_that_mixture_meV_per_atom": -31}, "structure": {"cell": {"a": 6.373}, "sites": [["Nb", "8c", 0.25, 0.25, 0.25], ["Mo", "4a", 0, 0, 0], ["Ru", "4b", 0.5, 0.5, 0.5]], "relaxed_in": "r²SCAN", "before_relaxation": {"source": "a calculated one from the Materials Project", "space_group": "Fm-3m", "cell": {"a": 6.399}, "sites": [["Nb", "8c", 0.25, 0.25, 0.25], ["Mo", "4a", 0, 0, 0], ["Ru", "4b", 0.5, 0.5, 0.5]]}}, "notes_on_the_results": {"notes": ["No lower state came from starting with parallel or opposed spins."]}, "run_times": {"relaxation_and_ground_state": ["The learned potential PET-MAD, first guess at the structure, which DFT may not use (4 atoms): 14 s on 4 vCPUs (AMD EPYC).", "r²SCAN single point, 6 runs: from 5 s (4 atoms, 5×5×5 k-mesh, spin-polarised) to 9 s (8 atoms, 256 k-points, spin-polarised, light settings) on 4 vCPUs, summing to 37 s.", "r²SCAN single point (8 atoms, 256 k-points, spin-polarised, light settings): 4 s on 16 vCPUs (AMD EPYC).", "r²SCAN relaxation, 2 runs (4 atoms): 10 s (8×8×8 k-mesh, 4 steps) and 10 s (15×15×15 k-mesh, 5 steps) on 4 vCPUs (AMD EPYC).", "r²SCAN single point with band energies (4 atoms, 9×9×9 k-mesh, bands at 132 k-points): 4 s on 4 vCPUs (AMD EPYC 9R45).", "Together these used 6.1 vCPU-minutes."]}}